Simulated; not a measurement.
{"formula": "Be4Si2O7(OH)2", "space_group": "Cmc2_1", "property": "relaxed structure and ground state", "method": {"name": "r²SCANh", "program": "dft", "in_general": "The crystal is relaxed with density functional theory in a plane-wave PAW code, using r²SCANh, a hybrid of r²SCAN with a tenth of exact exchange, with spin. DFT starts from a learned potential's guess (PET-MAD or PET-OMat) where that lies near the starting structure, and from the starting structure too where the guess goes far. A few collinear magnetic orders are tried wherever a moment survives, and the relaxation keeps the starting symmetry unless such an order lowers it. All this is at 0 K, for perfectly ordered crystals, without zero-point energy, spin–orbit coupling, a Hubbard U or long-range dispersion forces. Here r²SCAN relaxes each crystal first and searches its magnetic orders. r²SCANh then relaxes it again on a coarser k-mesh, and its energy is corrected to the usual mesh by the change that r²SCAN shows between the two. That leaves an error of about 2 meV per atom in an insulator, and up to 20 in a metal. Where both functionals give a crystal no moments and a gap of over 0.15 eV, and r²SCAN shows that the coarser mesh displaces its structure, that is corrected in the same way."}, "structure": {"cell": {"a": 8.687, "b": 15.203, "c": 4.555}, "sites": [["Be", "8b", 0.1724, 0.0528, 0], ["Be", "8b", 0.1739, 0.2798, 0.4949], ["H", "4a", 0, 0.1333, 0.7939], ["H", "4a", 0, 0.2, 0.2811], ["Si", "8b", 0.1751, 0.3859, 0.9966], ["O", "4a", 0, 0.0887, 0.9439], ["O", "4a", 0, 0.2442, 0.4329], ["O", "4a", 0, 0.4156, 0.9359], ["O", "8b", 0.2069, 0.2907, 0.8447], ["O", "8b", 0.2089, 0.0429, 0.3497], ["O", "8b", 0.2102, 0.3757, 0.3448]], "relaxed_in": "r²SCANh", "starting_structure": "a measured one from the Crystallography Open Database", "before_relaxation": {"space_group": "Cmc2_1", "cell": {"a": 8.713, "b": 15.268, "c": 4.568}, "sites": [["Be", "8b", 0.1726, 0.0525, 0], ["Be", "8b", 0.1736, 0.2798, 0.4947], ["H", "4a", 0, 0.1325, 0.7968], ["H", "4a", 0, 0.2006, 0.2641], ["Si", "8b", 0.1749, 0.3859, 0.9978], ["O", "4a", 0, 0.0876, 0.9416], ["O", "4a", 0, 0.2447, 0.4315], ["O", "4a", 0, 0.4153, 0.9354], ["O", "8b", 0.2062, 0.2909, 0.845], ["O", "8b", 0.2095, 0.043, 0.3503], ["O", "8b", 0.2101, 0.3757, 0.3438]]}}, "values": {"volume_Å3_per_atom": 8.85, "density_g_per_cm3": 2.63, "formation_energy_eV_per_atom": -2.696, "band_gap_eV": 7.59, "least_direct_gap_eV": 7.76, "magnetic_order": "none"}, "measured": ["Measured at an unlisted temperature: a = 8.713 Å, b = 15.268 Å and c = 4.568 Å (Downs and Ross, American Mineralogist 72, 979, 1987; COD 9001104). The relaxed volume is 1.0% smaller. In the measured cell, the relaxed fractional coordinates put every atom within 0.08 Å of its measured place."], "notes_on_the_results": {"notes": ["Relaxed Be₄Si₂O₇(OH)₂: space group Cmc2_1, 34 atoms in the primitive cell, 8.85 Å³ per atom, 2.63 g/cm³", "Neighbours: Be1 and Be2 have 4 O at 1.61 to 1.65 Å [BeO₄ tetrahedron, angles 106 to 114°]. H1 and H2 have 1 O at 0.96 Å, and face 1 O at 2.29 to 2.35 Å (O–H···O 176 to 179°). Si has 4 O (1 at 1.61, 2 at 1.62 and 1 at 1.63 Å) [SiO₄ tetrahedron]. O1 and O2 have 1 H at 0.96 Å and 2 Be at 1.61 to 1.63 Å (Be–O–Be 136°). O3 has 2 Si at 1.61 Å (142° apart). O4, O5 and O6 have 2 Be at 1.63 to 1.65 Å and 1 Si at 1.62 to 1.63 Å. The shortest Be–Si distance is 2.78 Å, Be–Be 2.78 Å and Si–Si 3.04 Å.", "Formation energy: −2.696 eV per atom, from hcp Be (space group P6_3/mmc), H₂ molecules, Si (space group Fd-3m) and O₂ molecules.", "Magnetism: no moments.", "r²SCAN had relaxed the crystal to 8.89 Å³ per atom.", "Band gap (r²SCANh): 7.59 eV, indirect, from a point near k = (0.5, 0.03, 0.4) to Γ. The least direct gap is 7.76 eV, at Γ. On this structure r²SCAN's gap is 6.66 eV, and its least direct gap is 6.83 eV. Here k is in the reciprocal axes of the conventional cell."]}, "run_times": {"this_calculation": ["The learned potential PET-MAD, first guess at the structure, which DFT may not use (34 atoms): 13 s on 4 vCPUs (AMD EPYC).", "r²SCAN single point, 2 runs (34 atoms): 6 s (12 k-points) and 18 s (32 k-points, spin-polarised) on 4 vCPUs (AMD EPYC).", "r²SCAN single point, 2 runs (34 atoms, 120 k-points): 8 to 11 s each on 16 vCPUs (AMD EPYC).", "r²SCAN relaxation (34 atoms, 32 k-points, 4 steps): 10 s on 16 vCPUs (AMD EPYC).", "r²SCANh relaxation (34 atoms, 12 k-points, 4 steps): 18 s on 16 vCPUs (AMD EPYC).", "r²SCAN single point with band energies, 3 runs (34 atoms, 32 k-points): from 6 s (bands at 19 k-points) to 14 s (bands at 58 k-points) on 16 vCPUs, summing to 26 s.", "r²SCANh single point with band energies (34 atoms, 32 k-points, bands at 1 k-point): 63 s on 16 vCPUs (Intel Xeon).", "Together these used 39 vCPU-minutes."]}}